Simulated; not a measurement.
{"material": "amorphous SiO₂/largely crystalline HfO₂ with an oxide layer of 50% Li and 50% Sn, at 3.6×10¹⁴ cations/cm²", "family": "thinner and thicker dipole layers between amorphous silica and largely crystalline hafnia", "design": {"dopant": "Sn", "codopant": "Li", "share": 50, "cations": 4}, "added_cations_1e14_per_cm2": {"Li": 1.81, "Sn": 1.81}, "method": "Learned potentials made this structure. NEP89 quenched the two films, and PET-MAD relaxed them, and then, with every mass set to 25 u, melted the middle of the stack at 5000 K, held it at 3200 K for 4.5 ps, cooled it to 1400 K in 9 ps and then to 100 K, and relaxed it. r²SCAN at 500 eV (PAW, Γ point, dipole correction) then relaxed it for up to 12 steps, towards 0.12 eV/Å. Atoms tagged 0 stayed where the potentials put them, and those tagged 2 moved as one body. The undoped stacks' and crystalline oxides' values were calculated beforehand in the DFT code, with the same PAW files. A threshold shift is the vacuum step of a blank, which is the same stack with a layer of HfO₂, less this stack's. The blank's layer has as many cations as this one. What HSE06 adds to the blank is taken from a blank with eight. No cell was tested for whether bonds still join the silica to the hafnia.", "check_against_measurements": "At this dose the method failed its check. With La, Al and Y, mean shifts from the blank were 0.165 V off, where predicting no shift gives 0.166, though the three came out in the measured order. From the stack with no layer, which wasn't the check's zero, they were 0.05 V off. The measured values were interpolated or scaled from other doses, and the other elements and quantities are unchecked at this one. No measured shift was compared for Li. No measured shift was compared for Sn.", "limits": "There is no silicon channel, gate metal or fixed charge, and the layer was put at the interface by hand. The potentials have no explicit long-range electrostatics. PET-MAD's energies favour large dipoles more than r²SCAN's do, so it probably exaggerates differences between layers. The slab's free faces can set its gap. The melt's height is fixed by an assumed volume for each oxide, which the added thickness mostly repeats.", "note": "This is one small glass. Its step scatters from glass to glass by 0.6 to 1.2 V, depending on the layer, so only the mean of many is a prediction. A state's shares are as the DFT code divides it among the atoms, and another division would give other shares.", "zero_of_the_shifts": "The blank only adds HfO₂ to HfO₂, which should shift nothing, yet its vacuum step lies 0.21 ± 0.05 V from that of the stack with no layer, for an unknown cause. So the zero of these shifts is unsure by about that much, and those from the blank were mostly more negative than the measured ones.", "threshold_shift_of_all_cells_V": {"mean": -0.306, "standard_error": 0.077, "cells": 124, "mean_from_the_stack_with_no_layer": -0.094}, "r2SCAN": {"vacuum_step_hafnia_less_silica_eV": -1.535, "slab_gap_eV": 3.353, "highest_filled_state_shares": {"O": 0.95, "Si": 0.01, "Hf": 0.04, "Sn": 0.01, "Li": 0.0}, "lowest_empty_state_shares": {"O": 0.54, "Si": 0.01, "Hf": 0.13, "Sn": 0.29, "Li": 0.02}, "threshold_shift_V": 1.244, "largest_force_left_eV_per_angstrom": 0.086, "dopants": {"Li": {"effective_coordination_number": 2.33, "oxygen_bond_angstrom": 1.892, "share_of_its_oxygens_on_Si": 0.2, "share_of_its_oxygens_on_Hf": 1.0}, "Sn": {"effective_coordination_number": 4.83, "oxygen_bond_angstrom": 2.042, "share_of_its_oxygens_on_Si": 0.2, "share_of_its_oxygens_on_Hf": 0.9}}, "Si_O_Si_bridges": 43, "oxygens_on_one_Si": 10, "O_O_bonds": 0}, "structure_from_the_learned_potentials": {"cell_angstrom": [10.5, 10.5, 27.0], "elements": "O O O O Si O O Si O Si O Si O O O O O Si Si O O Si Si Si O Si O O O Si O O O Si Si O O O Si O Si O O Si O Si O O Si O O O O O Si O O O O O O Si O Si Si O O O Si O O Si O O Hf O O O O O Hf O Hf Hf O O O Hf Hf O Hf Hf O O Hf Hf O O O O O O O O O Hf O O Hf Hf O O O O O O O Hf O O O Hf Hf Hf O Hf Hf O O O Hf O O O Hf O O O Hf O Hf O Hf O O O Sn Li O Sn O Li O", "tags": "111010101100111010101010011111110101000001110000000000011001110011110001112212122212112122222111111122121221212212112121112111222212211221112122111111111", "positions_angstrom": [[1.516, 5.205, 10.923], [7.517, 7.796, 9.884], [9.927, 1.191, 11.559], [5.884, 2.443, 5.488], [2.994, 1.464, 11.439], [0.564, 1.267, 5.403], [5.897, 3.412, 11.353], [8.22, 1.629, 8.288], [9.055, 5.963, 9.113], [2.948, 4.502, 10.844], [4.979, 0.571, 7.254], [3.121, 4.092, 7.671], [6.044, 8.873, 11.965], [0.422, 9.857, 9.646], [2.161, 7.571, 12.085], [8.508, 2.124, 5.249], [0.055, 9.252, 12.227], [9.2, 8.319, 5.866], [1.435, 8.727, 8.94], [8.0, 7.351, 5.26], [5.777, 1.072, 9.802], [5.835, 0.018, 8.507], [7.536, 8.547, 11.34], [1.862, 1.843, 8.766], [3.276, 1.653, 5.62], [4.255, 8.006, 9.005], [8.418, 2.126, 9.783], [3.358, 4.573, 9.254], [10.026, 6.489, 11.548], [1.088, 6.731, 11.157], [9.762, 3.95, 10.985], [1.035, 7.379, 9.694], [7.012, 6.582, 7.537], [9.15, 5.438, 10.652], [3.934, 6.487, 6.158], [2.995, 9.027, 9.24], [9.583, 1.3, 7.485], [5.411, 6.386, 5.464], [4.66, 1.943, 6.438], [0.157, 7.94, 5.216], [6.974, 6.236, 5.935], [2.114, 0.407, 12.229], [3.007, 1.371, 9.809], [9.822, 2.443, 10.529], [1.915, 0.639, 7.674], [9.534, 1.0, 5.882], [1.792, 3.168, 7.803], [2.84, 7.321, 5.299], [8.152, 7.243, 8.497], [7.395, 0.229, 8.1], [2.162, 9.77, 5.413], [4.149, 7.168, 7.6], [7.429, 4.682, 5.617], [3.195, 5.057, 6.383], [1.643, 8.293, 5.796], [4.535, 1.176, 12.023], [4.484, 7.184, 10.343], [9.048, 9.944, 5.614], [7.467, 2.858, 7.53], [8.445, 9.818, 10.851], [3.79, 5.253, 11.969], [5.89, 1.805, 11.236], [4.41, 3.12, 7.527], [1.981, 0.748, 6.028], [6.746, 4.557, 12.265], [0.562, 2.154, 9.604], [5.511, 9.011, 8.778], [2.712, 3.047, 11.606], [7.337, 3.072, 5.922], [9.196, 7.953, 7.468], [1.437, 8.235, 7.393], [10.023, 10.139, 10.994], [6.9, 1.19, 12.36], [10.254, 0.599, 17.198], [2.197, 0.411, 21.356], [0.444, 6.809, 21.78], [2.391, 8.378, 16.081], [2.2, 9.657, 19.772], [7.401, 8.415, 18.161], [5.698, 9.665, 19.768], [9.196, 0.412, 21.354], [5.697, 7.138, 19.969], [8.988, 2.273, 17.656], [5.697, 0.414, 21.352], [7.939, 0.009, 14.222], [0.52, 7.693, 14.223], [5.697, 1.888, 19.962], [5.626, 10.376, 13.556], [7.448, 8.251, 20.252], [7.448, 4.369, 21.725], [5.696, 5.664, 21.357], [0.448, 2.997, 20.254], [3.948, 4.368, 21.728], [0.553, 8.578, 18.005], [9.336, 8.958, 13.98], [2.144, 4.334, 17.533], [5.991, 5.82, 12.917], [7.567, 3.705, 13.39], [2.214, 3.063, 15.834], [3.783, 6.638, 14.288], [0.447, 4.367, 21.725], [9.198, 7.133, 19.959], [0.406, 3.107, 18.06], [7.45, 6.811, 21.779], [4.024, 8.396, 18.083], [7.448, 3.001, 20.251], [2.197, 7.13, 19.966], [9.222, 8.347, 15.993], [3.946, 8.249, 20.256], [9.085, 9.518, 17.657], [7.447, 9.619, 21.727], [0.446, 9.617, 21.722], [3.962, 9.215, 13.435], [2.197, 1.88, 19.964], [4.224, 0.406, 17.762], [2.286, 0.576, 16.225], [3.945, 6.81, 21.784], [1.889, 9.212, 13.328], [9.198, 1.883, 19.964], [8.221, 7.98, 12.703], [0.481, 10.259, 14.557], [0.588, 7.44, 16.172], [3.946, 3.0, 20.254], [3.824, 1.826, 16.39], [7.599, 0.428, 17.515], [2.472, 9.687, 17.682], [2.196, 5.66, 21.357], [5.696, 4.416, 19.77], [3.946, 1.56, 21.78], [3.948, 9.618, 21.729], [4.539, 7.108, 12.375], [7.446, 1.562, 21.777], [9.194, 9.661, 19.769], [3.74, 5.605, 17.059], [5.923, 9.724, 17.643], [9.198, 4.41, 19.768], [0.447, 1.558, 21.783], [3.882, 3.112, 17.97], [0.573, 1.596, 15.443], [10.433, 2.318, 13.736], [9.197, 5.663, 21.351], [9.019, 2.374, 15.725], [0.448, 8.246, 20.251], [2.199, 4.409, 19.772], [7.65, 5.297, 11.161], [7.357, 3.152, 18.154], [8.463, 1.979, 13.732], [3.258, 4.922, 13.754], [5.095, 1.192, 14.977], [4.146, 7.284, 16.103], [5.52, 8.762, 15.886], [5.643, 4.184, 17.986], [0.884, 5.639, 16.724]]}, "structure_after_r2SCAN": {"cell_angstrom": [10.5, 10.5, 27.0], "elements": "O O O O Si O O Si O Si O Si O O O O O Si Si O O Si Si Si O Si O O O Si O O O Si Si O O O Si O Si O O Si O Si O O Si O O O O O Si O O O O O O Si O Si Si O O O Si O O Si O O Hf O O O O O Hf O Hf Hf O O O Hf Hf O Hf Hf O O Hf Hf O O O O O O O O O Hf O O Hf Hf O O O O O O O Hf O O O Hf Hf Hf O Hf Hf O O O Hf O O O Hf O O O Hf O Hf O Hf O O O Sn Li O Sn O Li O", "tags": "111010101100111010101010011111110101000001110000000000011001110011110001112212122212112122222111111122121221212212112121112111222212211221112122111111111", "positions_angstrom": [[1.496, 5.219, 10.831], [7.473, 7.79, 9.847], [9.888, 1.166, 11.532], [5.884, 2.443, 5.488], [2.964, 1.462, 11.435], [0.564, 1.267, 5.403], [5.843, 3.415, 11.329], [8.22, 1.629, 8.288], [9.057, 5.97, 9.12], [2.918, 4.495, 10.814], [4.979, 0.571, 7.254], [3.121, 4.092, 7.671], [6.016, 8.896, 11.897], [0.403, 9.9, 9.583], [2.153, 7.55, 12.033], [8.508, 2.124, 5.249], [0.049, 9.204, 12.126], [9.2, 8.319, 5.866], [1.412, 8.74, 8.928], [8.0, 7.351, 5.26], [5.759, 1.076, 9.788], [5.835, 0.018, 8.507], [7.496, 8.551, 11.278], [1.862, 1.843, 8.766], [3.276, 1.653, 5.62], [4.242, 8.004, 8.998], [8.416, 2.136, 9.777], [3.367, 4.568, 9.243], [10.009, 6.445, 11.568], [1.048, 6.728, 11.128], [9.748, 3.937, 11.001], [0.934, 7.427, 9.695], [7.012, 6.582, 7.537], [9.129, 5.421, 10.652], [3.934, 6.487, 6.158], [2.971, 9.004, 9.26], [9.583, 1.3, 7.485], [5.411, 6.386, 5.464], [4.66, 1.943, 6.438], [0.157, 7.94, 5.216], [6.974, 6.236, 5.935], [2.091, 0.415, 12.246], [3.002, 1.361, 9.807], [9.82, 2.44, 10.521], [1.915, 0.639, 7.674], [9.534, 1.0, 5.882], [1.792, 3.168, 7.803], [2.84, 7.321, 5.299], [8.152, 7.243, 8.497], [7.395, 0.229, 8.1], [2.162, 9.77, 5.413], [4.149, 7.168, 7.6], [7.429, 4.682, 5.617], [3.195, 5.057, 6.383], [1.643, 8.293, 5.796], [4.506, 1.178, 12.007], [4.476, 7.151, 10.313], [9.048, 9.944, 5.614], [7.467, 2.858, 7.53], [8.42, 9.812, 10.8], [3.745, 5.234, 11.951], [5.847, 1.81, 11.214], [4.41, 3.12, 7.527], [1.981, 0.748, 6.028], [6.709, 4.553, 12.229], [0.571, 2.163, 9.616], [5.489, 9.019, 8.783], [2.664, 3.045, 11.588], [7.337, 3.072, 5.922], [9.196, 7.953, 7.468], [1.437, 8.235, 7.393], [9.998, 10.124, 10.932], [6.879, 1.181, 12.306], [10.21, 0.501, 17.047], [2.11, 0.308, 21.141], [0.358, 6.706, 21.565], [2.299, 8.349, 15.866], [2.113, 9.555, 19.557], [7.305, 8.353, 17.948], [5.611, 9.562, 19.553], [9.109, 0.309, 21.139], [5.61, 7.035, 19.754], [8.898, 2.178, 17.471], [5.61, 0.312, 21.137], [7.892, -0.064, 14.105], [0.478, 7.648, 14.078], [5.61, 1.785, 19.747], [5.628, 10.299, 13.5], [7.361, 8.149, 20.037], [7.361, 4.266, 21.51], [5.61, 5.561, 21.142], [0.362, 2.894, 20.039], [3.861, 4.266, 21.514], [0.474, 8.463, 17.814], [9.294, 8.904, 13.859], [2.084, 4.258, 17.342], [5.969, 5.825, 12.882], [7.538, 3.681, 13.332], [2.195, 3.022, 15.637], [3.698, 6.557, 14.211], [0.36, 4.264, 21.51], [9.111, 7.03, 19.744], [0.35, 2.998, 17.83], [7.363, 6.709, 21.564], [3.922, 8.329, 17.866], [7.361, 2.898, 20.036], [2.11, 7.027, 19.751], [9.153, 8.228, 15.827], [3.859, 8.147, 20.041], [9.019, 9.426, 17.459], [7.361, 9.516, 21.512], [0.359, 9.514, 21.508], [3.938, 9.151, 13.364], [2.11, 1.777, 19.749], [4.124, 0.331, 17.587], [2.241, 0.521, 16.0], [3.858, 6.707, 21.569], [1.867, 9.17, 13.297], [9.111, 1.78, 19.749], [8.165, 7.922, 12.608], [0.377, 10.244, 14.43], [0.514, 7.331, 16.005], [3.86, 2.898, 20.039], [3.777, 1.768, 16.219], [7.547, 0.36, 17.339], [2.366, 9.647, 17.471], [2.11, 5.558, 21.142], [5.61, 4.313, 19.555], [3.86, 1.457, 21.565], [3.862, 9.516, 21.514], [4.492, 7.087, 12.331], [7.359, 1.459, 21.562], [9.108, 9.558, 19.554], [3.642, 5.568, 16.928], [5.861, 9.7, 17.446], [9.111, 4.307, 19.553], [0.36, 1.456, 21.568], [3.821, 3.038, 17.792], [0.523, 1.576, 15.311], [10.395, 2.358, 13.637], [9.11, 5.56, 21.136], [8.916, 2.25, 15.553], [0.361, 8.144, 20.036], [2.112, 4.306, 19.558], [7.618, 5.266, 11.115], [7.266, 3.057, 17.95], [8.435, 1.933, 13.576], [3.096, 4.874, 13.685], [5.128, 1.144, 14.91], [4.073, 7.251, 15.984], [5.465, 8.733, 15.697], [5.606, 4.108, 17.764], [0.804, 5.529, 16.53]]}, "run_times": ["melt and quench of 2 cells with the learned potential PET-MAD, 64 runs (153 atoms): 2,410 to 6,810 s each on 4 vCPUs (AMD EPYC, Intel Xeon).", "r²SCAN relaxation, 128 runs (153 atoms): 100 to 807 s each on 16 vCPUs (AMD EPYC, Intel Xeon).", "HSE06 single point, 4 runs (153 atoms): 536 to 932 s each on 16 vCPUs (AMD EPYC, Intel Xeon)."]}